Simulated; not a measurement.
{"formula": "WNi6Rh2", "space_group": "C2/m", "property": "relaxed structure and formation energy", "method": {"name": "r²SCAN", "program": "our DFT code", "known_error": "On magnetic metals in our tests, it missed measured formation enthalpies by 0.08 eV per atom and volumes by 2% on average. Its competing phases and elements may have used any of our builds. Put on one zero, their energies agreed within 0.13 meV per atom in nine of ten, but about one magnetic run in fifty ended in another state."}, "notes": ["A learned potential took the relaxation's first steps, and DFT finished it. No distortion of lower symmetry was looked for, except any that an order of spins or orbitals brings, so the crystal may be unstable against one.", "The values with spin–orbit coupling rest on a further run, with no atom moved and the spins started along c. All the others leave it out.", "The hull is built from a list of measured and predicted phases of these elements, in the same method. Most of those were relaxed by a learned potential and then loosely by DFT, which in a few left the potential's cell as it was.", "In our tests the cohesive energies of 22 transition metals missed by 0.4 eV per atom on average, and a compound carries its elements' errors in proportion.", "The states at the Fermi level are averaged over about 0.1 eV.", "A label such as Ni1 counts that element's sites, in the structure's order.", "The formation energy is relative to bcc W, ferromagnetic fcc Ni and fcc Rh.", "Our list of phases has no other structure of this formula, so none was compared.", "r²SCAN can give a metal moments that are too large, or that the real one lacks, and can choose the wrong order."], "values": {"formation_energy_eV_per_atom": -0.037, "energy_above_hull_meV_per_atom": 64, "cohesive_energy_eV_per_atom": 5.23, "band_gap_eV": 0.0, "states_at_fermi_level_per_eV_per_atom": 0.92, "unenhanced_sommerfeld_coefficient_mJ_per_K2_per_mol_of_atoms": 2.17, "density_g_per_cm3": 11.53, "volume_Å3_per_atom": 11.87, "magnetic_order": "ferromagnetic", "kind_of_order_is_decided_in_this_method": true, "net_moment_μB_per_formula_unit": 3.41, "formation_energy_with_spin_orbit_eV_per_atom": -0.034, "band_gap_with_spin_orbit_eV": 0.0, "states_at_fermi_level_with_spin_orbit_per_eV_per_atom": 0.92, "dimensions_of_bonding": 3, "is_polar": false, "nearest_neighbours_Å": {"Ni–Ni": 2.44, "W–Rh": 2.55}, "neighbours": {"W": "4 Rh at 2.55 Å and 8 Ni (2 at 2.57, 4 at 2.58 and 2 at 2.60 Å) [cuboctahedron]", "Ni1": "7 Ni at 2.44 to 2.75 Å, 1 W at 2.57 Å and 4 Rh (2 at 2.59 and 2 at 2.62 Å) [cuboctahedron]", "Ni2": "8 Ni at 2.48 to 2.63 Å, 3 Rh (1 at 2.55 and 2 at 2.58 Å) and 1 W at 2.60 Å [cuboctahedron]", "Ni3": "8 Ni at 2.44 to 2.55 Å, 2 W at 2.58 Å and 2 Rh at 2.59 and 2.60 Å [cuboctahedron]", "Rh": "2 W at 2.55 Å, 9 Ni at 2.55 to 2.62 Å and 1 Rh at 2.60 Å [cuboctahedron]"}, "shortest_distances_of_other_pairs_Å": {"W–W": 3.58}, "lowest_mixture_of_other_formulas": [{"formula": "Ni", "share_of_atoms": 0.556}, {"formula": "WNiRh2", "space_group": "Pmmn", "share_of_atoms": 0.444, "formation_energy_eV_per_atom": -0.228, "structure_is_from": "Alexandria"}], "energy_above_that_mixture_meV_per_atom": 64}, "structure": {"cell": {"a": 10.881, "b": 3.582, "c": 5.781, "beta": 108.5}, "sites": [["W", "2a", 0, 0, 0], ["Ni", "4i", 0.1185, 0, 0.6801], ["Ni", "4i", 0.226, 0, 0.3324], ["Ni", "4i", 0.3292, 0, 0.998], ["Rh", "4i", 0.4448, 0, 0.6694]], "relaxed_in": "r²SCAN", "before_relaxation": {"source": "a calculated one from the Alexandria database", "space_group": "C2/m", "cell": {"a": 10.906, "b": 3.638, "c": 5.849, "beta": 108.21}, "sites": [["W", "2a", 0, 0, 0], ["Ni", "4i", 0.1176, 0, 0.6784], ["Ni", "4i", 0.2251, 0, 0.3316], ["Ni", "4i", 0.3299, 0, 0.9989], ["Rh", "4i", 0.4444, 0, 0.6694]]}}, "repeats": [{"of": "relaxation and ground state", "report": ["VASP relaxed WNi₆Rh₂ again in r²SCAN, from our DFT code's structure but with its own starting spins, with VASP's own PAW files and energies of the elements. Our DFT code's values are in brackets.", "It has space group C2/m, with a = 10.896 Å (10.881 Å), b = 3.579 Å (3.582 Å), c = 5.776 Å (5.781 Å), β = 108.52° (108.50°), and no atom shifted by more than 0.002 Å within the cell.", "Formation energy: −0.037 eV per atom (−0.037).", "Volume: 11.87 Å³ per atom (11.87).", "Gap: 0.00 eV (0.00).", "Net moment: 3.48 μB per formula unit (3.41).", "Largest site moment: 0.60 μB (0.59).", "Magnetism: ferromagnetic, with a net moment of 3.48 μB per formula unit (μ₀M = 0.380 T). The moments within atomic spheres, whose radii are about 0.4 of each atom's shortest bond and so grow with it, are W −0.12, Ni1 0.59, Ni2 0.60, Ni3 0.58, Rh 0.23 μB.", "This is the lowest state found from 41 collinear starts. On the structure relaxed from parallel spins, rougher runs with fewer k-points give the states these energies in meV per Ni, by the share of pairs that are opposed: parallel, 0; none of Ni1–Ni3 at 2.44 Å, none of Ni3–Ni3 at 2.49 Å, all of Ni2–Ni2 at 2.57 Å, none of Ni1–Ni1 at 2.75 Å and none of Ni1–Ni2 at 3.57 Å (0.5 μB on Ni and 0.1 μB on Rh), +21; none of Ni1–Ni3 at 2.44 Å, none of Ni3–Ni3 at 2.49 Å, none of Ni2–Ni2 at 2.57 Å, all of Ni1–Ni1 at 2.75 Å and none of Ni1–Ni2 at 3.57 Å (no moment on Rh), +22; all of Ni1–Ni3 at 2.44 Å, all of Ni3–Ni3 at 2.49 Å and none of Ni1–Ni1 at 2.75 Å (0.5 μB on only 2/3 of the Ni), +24. With each relaxed and with the full k-points, the best other state lies 19.3 meV per Ni higher. The list leaves out further states, from +22 up."], "run_times": {"this_calculation": ["The learned potential PET-OMat, finite-difference Hessian to precondition DFT's relaxation, 7 runs: from 8 s to 12 s (both of those: 9 atoms) on 4 vCPUs, summing to 67 s."]}}], "run_times": {"relaxation_and_ground_state": ["The learned potential PET-OMat, first guess at the structure, which DFT may not use (9 atoms): 10 s on 4 vCPUs (AMD EPYC).", "Our DFT code, r²SCAN single point, 10 runs (9 atoms): from 14 s (300 k-points, light settings) to 33 s (300 k-points, spin-polarised, light settings) on 4 vCPUs (AMD EPYC), summing to 4.4 min.", "Our DFT code, r²SCAN single point, 27 runs: from 8 s (9 atoms, 360 k-points, spin-polarised, light settings) to 67 s (18 atoms, 480 k-points, spin-polarised) on 16 vCPUs (AMD EPYC), summing to 11 min.", "Our DFT code, r²SCAN relaxation, 6 runs: from 13 s (9 atoms, 392 k-points, 6 steps) to 58 s (9 atoms, 392 k-points, spin-polarised, 6 steps) on 16 vCPUs (AMD EPYC), summing to 3.6 min.", "Our DFT code, r²SCAN single point, 8 runs (9 atoms, 300 k-points, spin-polarised, light settings): 5.8 to 9.4 min each on 4 vCPUs (AMD EPYC), summing to 58 min.", "Our DFT code, r²SCAN single point, 4 runs (18 atoms, spin-polarised, light settings): from 79 s to 3.3 min (both of those: 180 k-points) on 16 vCPUs (AMD EPYC), summing to 7.5 min.", "Our DFT code, r²SCAN single point with band energies, 2 runs (9 atoms, 960 k-points, bands at 293 k-points, spin-polarised): 24 to 33 s each on 16 vCPUs (AMD EPYC).", "Our DFT code, r²SCAN single point with density of states (9 atoms, 225 k-points, 1,800-point k-mesh for the density of states, spin-polarised): 33 s on 16 vCPUs (AMD EPYC).", "Our DFT code, r²SCAN+SOC single point with density of states (9 atoms, 225 k-points, 1,800-point k-mesh for the density of states): 82 s on 16 vCPUs (AMD EPYC).", "Together these used 11 vCPU-hours."]}}